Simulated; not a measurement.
{"formula": "Ca2Cu3AgGa4", "space_group": "P-4m2", "property": "Bader charges", "method": {"name": "r²SCAN, with Bader's analysis of the density", "program": "our DFT code", "known_error": "In our tests on over 100 crystals, our DFT code's and VASP's mean charges of an element differed by 0.01 e in the median, and by about 0.3 e at most, in perchlorates, where our DFT code's match a calculation with all the electrons."}, "notes": ["Sites are numbered by element in the order of the structure's list, and are given only where an element's atoms differ by 0.05 e or more.", "A Bader charge is not an oxidation state: in a salt it's usually smaller, and in an alloy it also counts how the atoms share the space.", "Our own script averages the atoms' charges, and gives any maximum of the density on a bond between two like atoms of a non-metal or metalloid to those atoms.", "Electrons between the atoms, as in an electride, count as an atom's unless the density has a maximum there."], "values": {"mean_charges_e": {"Ca": 1.4, "Cu": -0.53, "Ag": -0.55, "Ga": -0.16}, "charges_of_unlike_sites_e": {"Cu1": -0.29, "Cu2": -0.65, "Ga1": -0.1, "Ga2": -0.1, "Ga3": -0.23}, "mean_basin_volumes_Å3": {"Ca": 14.0, "Cu": 18.0, "Ag": 21.7, "Ga": 19.2}}, "structure": {"cell": {"a": 4.121, "c": 10.633}, "sites": [["Ca", "2g", 0, 0.5, 0.2576], ["Cu", "1a", 0, 0, 0], ["Cu", "2g", 0, 0.5, 0.6295], ["Ag", "1b", 0.5, 0.5, 0], ["Ga", "1c", 0.5, 0.5, 0.5], ["Ga", "1d", 0, 0, 0.5], ["Ga", "2g", 0, 0.5, 0.8567]], "relaxed_in": "r²SCAN", "starting_structure": "a calculated one from the Alexandria database"}, "ground_state": {"method": "r²SCAN", "program": "our DFT code", "energy_above_hull_meV_per_atom": 46, "magnetic_order": "none"}, "run_times": {"this_property": ["Our DFT code, r²SCAN single point with Bader charges (10 atoms, 486 k-points): 54 s on 4 vCPUs (AMD EPYC)."]}}